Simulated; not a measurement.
{"material": "amorphous Hf₆₈Ti₃₂ oxide", "family": "amorphous high-κ oxides", "design": {"base": "Hf", "second": "Ti", "second_percent": 32, "third": null, "third_percent": 0, "fourth": null, "fourth_percent": 0, "nitrogen": 0}, "nominal_atomic_percent": {"Hf": 22.67, "O": 66.67, "Ti": 10.67}, "method": "One cell of this glass, which learned potentials quenched from the melt and DFT then relaxed. One cell's values scatter about the glass's. Springs kept the hot anions from pairing. So fast a quench leaves more disorder than a real glass has, and the composition may really crystallise or unmix. VASP then calculated the cells in r²SCAN+rVV10 at one k-point, without spin. A cell counts as relaxed if no force is over 0.15 eV/Å. A learned potential proposes how the ions follow a strain or a field, and directions in which it slides are pinned. That can leave one cell's modulus a fifth too high. The moduli are Voigt's averages, an upper bound. Neighbours are counted within 1.32 times the cation's usual distance to its three nearest anions, and their means are over the cations. The mean bond length averages each kind of bond's median. The formation energy is from the elements' crystals and molecules, whose runs had their own cutoff and k-meshes, with no correction. The electrons' responses are plain r²SCAN's. The spectrum is of independent electrons on a finer mesh, with the empty bands raised by HSE06's shift. Tauc's line is fitted where α is 30,000 to 200,000 per cm, and no gap is given where it ends well below the cells' lowest transitions. The index is at 633 nm, from ε∞ in a finite field, with that spectrum's dispersion.", "check_against_measurements": {"summary": "Against measurements on dense films and bulk glasses of oxides and oxynitrides, this method's mean error, and its root-mean-square error in a change, were: density 1% low and 5% (45 cases); Young's modulus 18% low and 21% (29 cases); index 1% high and 3% (34 cases); dielectric constant κ 3% low and 37% (76 cases); Tauc gap 13% low and 23% (31 cases, and 1 with no value). Over amorphous materials of all sorts, they were 1% high and 2% for 50 bond lengths, and 1% high and 13% for 53 coordination numbers. No formation energy or thermal conductivity was compared.", "properties": {"density": {"bar": "met", "least_change_taken_as_resolved": "12%"}, "Young's modulus": {"bar": "missed, with an error in a change of 21% (23% among films), against a bar of 11% and 64% for predicting no change", "least_change_taken_as_resolved": "26%"}, "refractive index": {"bar": "missed, with an error in a change of 4.1% among films, against a bar of 3.5% and 19% for predicting no change", "least_change_taken_as_resolved": "7%"}, "dielectric constant κ": {"bar": "missed, with an error in a change of 37% (45% among films), against a bar of 15% and 90% for predicting no change", "least_change_taken_as_resolved": "57%"}, "Tauc gap": {"bar": "missed, with an error in a change of 23%, against a bar of 9% and 39% for predicting no change", "least_change_taken_as_resolved": "26%"}, "mean bond length": {"bar": "missed, with an error in a change of 2.7% among films, against a bar of 2% and 22% for predicting no change", "least_change_taken_as_resolved": "4%"}, "mean coordination number": {"bar": "missed, with an error in a change of 13% (15% among films), against a bar of 10% and 69% for predicting no change", "least_change_taken_as_resolved": "17%"}}}, "atoms_in_the_cell": {"Hf": 23, "O": 68, "Ti": 11}, "density_g_per_cm3": 7.644, "youngs_modulus_gpa": 126.685, "mean_coordination": 6.176, "mean_bond_length_angstrom": 2.058, "formation_energy_ev_per_atom": -3.574, "static_dielectric_constant": 22.922, "refractive_index": 2.179, "tauc_gap_ev": 4.141, "bulk_modulus_gpa": 126.321, "shear_modulus_gpa": 47.524, "electronic_dielectric_constant": 4.557, "hse06_gap_between_levels_at_gamma_ev": 3.993, "failures": [], "structure_from_the_learned_potential": {"cubic_cell_side_angstrom": 10.783, "positions_angstrom": {"Hf": [[4.476, 8.402, 6.311], [7.282, 10.39, 1.937], [10.091, 6.531, 4.21], [4.093, 10.632, 8.781], [8.992, 2.293, 6.983], [2.88, 4.26, 0.203], [2.207, 10.51, 5.222], [5.94, 2.64, 8.322], [0.455, 2.33, 9.846], [0.074, 10.634, 7.813], [6.828, 2.791, 4.545], [4.828, 5.52, 5.3], [4.815, 5.64, 8.856], [2.714, 2.873, 7.289], [3.635, 2.592, 4.002], [0.257, 9.263, 2.127], [8.454, 4.201, 9.849], [9.649, 0.721, 4.172], [5.659, 4.218, 1.635], [1.716, 7.78, 9.754], [9.314, 7.75, 9.705], [7.47, 8.535, 4.867], [2.737, 1.12, 1.323]], "O": [[9.515, 5.497, 2.507], [10.193, 3.572, 8.608], [5.851, 7.003, 10.033], [9.321, 10.261, 2.374], [6.643, 6.039, 1.851], [3.535, 9.089, 4.575], [8.649, 7.758, 3.298], [0.636, 10.462, 3.853], [6.573, 8.988, 6.667], [5.766, 6.591, 7.257], [2.168, 3.529, 9.274], [7.876, 0.945, 0.525], [4.122, 5.783, 1.358], [3.937, 2.973, 1.733], [1.723, 2.657, 3.246], [1.687, 7.865, 0.943], [7.692, 1.24, 3.134], [9.063, 4.606, 6.86], [9.693, 3.205, 0.349], [0.321, 6.497, 6.098], [1.633, 5.19, 1.59], [10.083, 0.718, 9.717], [7.144, 3.494, 0.389], [8.682, 10.031, 5.055], [6.667, 4.683, 5.584], [10.501, 1.168, 6.145], [3.156, 4.098, 5.388], [0.609, 4.878, 4.145], [3.302, 6.666, 6.388], [4.88, 8.7, 8.464], [5.579, 7.316, 4.809], [1.303, 10.595, 1.143], [0.014, 8.878, 9.053], [8.577, 6.031, 10.67], [5.244, 10.721, 1.614], [9.738, 8.04, 0.88], [5.266, 1.639, 4.522], [1.485, 2.722, 0.788], [7.848, 9.234, 9.476], [3.268, 0.478, 3.236], [0.75, 7.609, 3.347], [4.196, 1.717, 7.93], [6.152, 0.575, 9.052], [6.899, 2.308, 6.654], [1.066, 9.582, 6.509], [1.378, 1.369, 8.21], [8.433, 6.818, 5.574], [5.078, 4.167, 3.71], [4.486, 4.146, 7.494], [6.265, 9.641, 3.657], [3.041, 6.159, 3.918], [1.364, 4.455, 6.956], [2.603, 1.672, 5.621], [8.78, 2.496, 5.021], [6.998, 8.444, 1.248], [4.149, 8.211, 2.009], [0.087, 6.344, 9.056], [2.997, 6.144, 9.637], [3.673, 10.183, 6.798], [6.849, 4.624, 8.538], [7.962, 2.351, 8.933], [7.328, 3.614, 2.728], [8.773, 0.294, 7.683], [2.595, 9.37, 9.283], [4.83, 4.135, 10.271], [9.98, 2.43, 2.708], [3.51, 0.9, 10.387], [8.146, 7.023, 8.178]], "Ti": [[5.586, 7.337, 1.042], [0.548, 3.717, 2.563], [2.612, 6.713, 2.229], [8.029, 0.47, 9.395], [8.497, 6.754, 1.707], [8.381, 2.477, 1.644], [7.575, 5.721, 6.827], [10.699, 5.305, 7.561], [6.642, 8.265, 8.375], [1.905, 5.602, 5.419], [4.534, 9.784, 3.006]]}}, "structure_relaxed_by_dft": {"cubic_cell_side_angstrom": 10.75, "positions_angstrom": {"Hf": [[4.454, 8.357, 6.299], [7.225, 10.391, 1.92], [10.059, 6.512, 4.205], [4.094, 10.615, 8.717], [8.977, 2.311, 6.958], [2.88, 4.22, 0.206], [2.178, 10.474, 5.211], [5.915, 2.653, 8.316], [0.49, 2.299, 9.831], [0.062, 10.593, 7.786], [6.802, 2.767, 4.543], [4.812, 5.482, 5.287], [4.795, 5.638, 8.826], [2.705, 2.863, 7.263], [3.624, 2.557, 4.006], [0.249, 9.248, 2.126], [8.452, 4.2, 9.814], [9.613, 0.733, 4.152], [5.647, 4.211, 1.637], [1.711, 7.752, 9.737], [9.286, 7.743, 9.685], [7.437, 8.513, 4.845], [2.857, 1.064, 1.295]], "O": [[9.489, 5.477, 2.502], [10.168, 3.535, 8.576], [5.832, 6.99, 10.007], [9.259, 10.241, 2.344], [6.623, 6.035, 1.853], [3.491, 9.03, 4.556], [8.633, 7.744, 3.295], [0.612, 10.418, 3.842], [6.548, 8.97, 6.638], [5.756, 6.577, 7.225], [2.141, 3.528, 9.237], [7.825, 0.972, 0.524], [4.111, 5.734, 1.358], [3.953, 2.929, 1.733], [1.708, 2.67, 3.268], [1.683, 7.825, 0.956], [7.638, 1.257, 3.122], [9.051, 4.591, 6.817], [9.698, 3.216, 0.351], [0.328, 6.47, 6.084], [1.633, 5.156, 1.579], [10.039, 0.705, 9.692], [7.134, 3.515, 0.381], [8.613, 10.036, 5.033], [6.663, 4.682, 5.55], [10.473, 1.167, 6.12], [3.15, 4.074, 5.383], [0.61, 4.867, 4.133], [3.299, 6.629, 6.394], [4.86, 8.654, 8.411], [5.557, 7.294, 4.795], [1.369, 10.542, 1.16], [0.03, 8.858, 9.038], [8.545, 6.027, 10.642], [5.108, 10.715, 1.597], [9.72, 8.014, 0.887], [5.244, 1.597, 4.553], [1.52, 2.674, 0.808], [7.827, 9.221, 9.455], [3.238, 0.47, 3.281], [0.756, 7.586, 3.339], [4.21, 1.714, 7.843], [6.125, 0.582, 9.033], [6.888, 2.336, 6.639], [1.035, 9.515, 6.49], [1.385, 1.345, 8.179], [8.421, 6.823, 5.58], [5.064, 4.124, 3.705], [4.485, 4.15, 7.458], [6.231, 9.619, 3.621], [3.043, 6.116, 3.917], [1.351, 4.427, 6.921], [2.567, 1.666, 5.612], [8.764, 2.513, 4.996], [6.965, 8.446, 1.229], [4.126, 8.157, 2.023], [0.085, 6.323, 9.04], [2.983, 6.113, 9.627], [3.638, 10.148, 6.763], [6.852, 4.639, 8.507], [7.94, 2.358, 8.907], [7.318, 3.627, 2.728], [8.736, 0.3, 7.648], [2.645, 9.319, 9.297], [4.825, 4.101, 10.208], [9.946, 2.397, 2.687], [3.458, 0.985, 10.249], [8.128, 7.02, 8.156]], "Ti": [[5.559, 7.324, 1.039], [0.55, 3.691, 2.529], [2.605, 6.693, 2.226], [8.017, 0.482, 9.36], [8.474, 6.735, 1.703], [8.355, 2.493, 1.635], [7.556, 5.702, 6.811], [10.671, 5.284, 7.545], [6.633, 8.253, 8.339], [1.896, 5.568, 5.393], [4.485, 9.735, 3.041]]}}, "run_times": ["melt and quench on the learned potential PET-MAD-S 1.6 (with VASP's single points, to correct its pressure), 6 runs (99 to 102 atoms): 4,919 to 9,032 s each on 4 vCPUs (AMD EPYC, Intel Xeon).", "r²SCAN+rVV10 relaxation in VASP, 6 runs (99 to 102 atoms): 521 to 6,483 s each on 16 vCPUs (AMD EPYC, Intel Xeon).", "r²SCAN response to a field in VASP, 4 runs (99 to 102 atoms): 925 to 1,988 s each on 16 vCPUs (AMD EPYC, Intel Xeon).", "r²SCAN+rVV10 force constants in VASP, 4 runs (99 to 102 atoms): 646 to 1,342 s each on 16 vCPUs (AMD EPYC, Intel Xeon).", "r²SCAN+rVV10 elastic constants in VASP, 6 runs (99 to 102 atoms): 1,114 to 1,790 s each on 16 vCPUs (AMD EPYC, Intel Xeon).", "HSE06 levels in VASP, 4 runs (99 to 102 atoms): 231 to 482 s each on 16 vCPUs (AMD EPYC, Intel Xeon).", "r²SCAN optical spectrum in VASP, 4 runs (99 to 102 atoms): 630 to 937 s each on 16 vCPUs (AMD EPYC, Intel Xeon)."]}